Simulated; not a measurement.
{"formula": "Ba2Mn3Sb2O2", "space_group": "I4/mmm", "property": "dilute substitutional solute", "of": {"solute": "Al"}, "method": {"name": "r²SCAN supercell, relaxed in a fixed cell and corrected for its strain", "program": "dft", "known_error": "In pure non-magnetic metals, plain r²SCAN missed 22 measured heats of solution by 0.13 eV on average and up to 0.5, 32 changes of volume by 0.6 Å³ and up to 3.8, with transition metals' the worst, and 18 bindings with a vacancy by 0.07 eV and up to 0.2, and all three heats at saturation were 0.3 to 0.7 eV too high; no compound was checked; no magnet was checked in this functional."}, "notes": ["An element's sites are numbered in the order in which the structure lists them.", "The values leave out spin–orbit coupling.", "The remaining notes are on the crystal's structure and ground state.", "r²SCAN can give a metal moments that are too large, or that the real one lacks, and can choose the wrong order.", "r²SCAN's large moments on Mn made several metals' volumes over 5% too large in our tests."], "caution": "Some of these results are doubtful; see the notes after them.", "values": {"replaces": "Mn", "site": ["Mn", "2a", 0, 0, 0], "heat_of_solution_from_its_element_eV": -1.11, "chemical_potential_of_the_replaced_atom_for_that_heat_from_its_element_eV": -0.07, "heat_of_solution_at_saturation_eV": 1.89, "change_of_volume_Å3_per_solute_atom": -2.1}, "structure": {"cell": {"a": 4.337, "c": 20.983}, "sites": [["Ba", "4e", 0, 0, 0.4176], ["Mn", "2a", 0, 0, 0], ["Mn", "4d", 0, 0.5, 0.25], ["Sb", "4e", 0, 0, 0.1706], ["O", "4c", 0, 0.5, 0]], "relaxed_in": "r²SCAN", "starting_structure": "a calculated one from the Materials Project"}, "ground_state": {"method": "r²SCAN", "program": "dft", "energy_above_hull_meV_per_atom": 9, "magnetic_order": "antiferromagnetic"}, "notes_on_the_results": {"notes": ["One atom of Al took the place of one of Mn or Ba or Sb or O in an antiferromagnetic supercell of 90 atoms that repeats every 9.7 Å, and the atoms were relaxed in the fixed cell. Each of six unlike sites was calculated.", "Its heat of solution on Mn1 is −1.11 eV, counted from fcc Al (space group Fm-3m), so dissolving it gives off heat. That is for the growth of the host that favours the solute most, with a chemical potential, counted from the element at 0 K, of −0.07 eV for Mn, in equilibrium with solid Ba₂Mn₂Sb₂O from the Materials Project, solid MnO from our own calculations, solid Ba₂Mn₂O₅ from our own calculations and solid BaMn₂Sb₂ from the Materials Project. The heat would be 0.79 eV on Mn2, 1.22 eV on Ba, 1.29 eV on Sb, 4.18 eV on O and 4.24 eV on O, in the growth that favours each. So those differences needn't be site preferences. The Al prefers the site of Mn1 to that of Ba by 2.34 eV where the host is grown poorest in Mn or Ba, and the site of Mn1 to that of Sb by 2.33 eV where it is poorest in Sb or O. At saturation the heat on Mn1 is 1.89 eV, with chemical potentials, counted from the elements at 0 K, of −2.93 eV for Al and 0.00 eV for Mn, in equilibrium with elemental Mn, solid Ba₂Mn₂Sb₂O from the Materials Project, solid MnO from our own calculations, solid BaAl₂O₄ from the Materials Project and solid BaMn₂Sb₂ from the Materials Project. That heat depends on how stable solid MnO really is, for which only a predicted structure was used. The higher the heat at saturation, the less dissolves.", "With the Al on Mn1, relaxing moves the nearest atoms: 4 O by 0.29 Å inwards on average. The Al stays on the site, and as nearest neighbours has 4 O at 1.87 Å. By the cell's stress and the host's bulk modulus, each atom of Al would shrink the crystal by 2.1 Å³, or 10% of a mean atom's volume. The Al itself has next to no moment. The cell has a net moment of 4.78 μB.", "On Mn2 the Al would change the volume by −3.0 Å³, has next to no moment, and has 4 Sb at 2.72 to 2.78 Å and 4 Mn at 2.91 to 3.21 Å. On Ba it would change the volume by +3.3 Å³, ends 1.17 Å off the site, has next to no moment, and has 2 O at 1.79 Å. On Sb it would change the volume by −10.6 Å³, has a moment of 0.13 μB, and has 4 Mn at 2.61 to 2.69 Å. On O it would change the volume by +41.9 Å³, has a moment of 0.28 μB, and has 2 Mn at 2.40 to 2.49 Å.", "No site between the atoms was calculated. Each cell was relaxed again after the Al had been pushed 0.3 Å off its place, so that no symmetry could hold it. That lowered the cell's energy by 0.02 eV for the lone Al on Mn2, 0.09 eV for the lone Al on O and 0.09 eV for the lone Al on O, and the results above are for those forms. A lower form may still have been missed. Zero-point motion and the entropy of vibrations are left out.", "Only the neutral solute was calculated. The host's bands only touch or overlap slightly, so the real crystal may have a gap, and a charged solute may then cost less.", "The remaining notes are on the crystal's structure and ground state.", "In its magnetic order, a distortion shifts atoms by up to 0.01 Å, which is averaged out in the structure that is given.", "The ground state's bands, in r²SCAN, touch or overlap only slightly, and that functional can close a real gap."]}, "run_times": {"this_property": ["Choice of a supercell: 2 s on 16 vCPUs (AMD EPYC).", "r²SCAN single point, 6 runs (spin-polarised): from 64 s (18 atoms, 450 k-points) to 13 min (90 atoms, 90 k-points) on 16 vCPUs (AMD EPYC), summing to 38 min.", "r²SCAN single point, 6 runs (90 atoms, 90 k-points, spin-polarised): 7.2 to 21 min each on 32 vCPUs, summing to 92 min.", "r²SCAN relaxation in a fixed cell, 21 runs (90 atoms, 9 k-points, spin-polarised): from 1.9 min (5 steps) to 10 min (6 steps) on 16 vCPUs, summing to 93 min.", "Together these used 84 vCPU-hours.", "Its runs, timed or not, include those on the perfect crystal, but not any shared ones behind its elements' energies and its competing phases."]}}